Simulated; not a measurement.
{"formula": "Sc4MgGa5", "space_group": "P4/mmm", "property": "vacancy", "of": {"defect": "Sc vacancy", "site": ["Sc", "2g", 0, 0, 0.3996], "charge": 0}, "method": {"name": "r²SCAN supercell, relaxed in a fixed cell", "program": "dft", "known_error": "In 25 pure metals the vacancy's energy was 0.3 eV from the measured one on average and up to 1.1 eV off; no alloy or metallic compound was checked, and of magnetic compounds only two oxides, whose O vacancies were 0.3 and 0.9 eV too high."}, "notes": ["It is in a supercell of 80 atoms that repeats every 9.4 Å.", "In the compound the chemical potential of Sc is at most its element's, and wherever it is lower, the vacancy costs less by as much.", "An element's sites are numbered in the order in which the structure lists them."], "values": {"formation_energy_with_its_atom_put_in_its_element_eV": 1.02, "the_same_with_no_atom_moved_eV": 1.52, "element_as": "hcp Sc (space group P6_3/mmc, ferromagnetic in r²SCAN, unlike the real metal; the moments lower that metal by about 40 meV per Sc atom)", "change_of_net_moment_muB": 0.2}, "structure": {"cell": {"a": 3.339, "c": 16.697}, "sites": [["Sc", "2g", 0, 0, 0.1961], ["Sc", "2g", 0, 0, 0.3996], ["Mg", "1a", 0, 0, 0], ["Ga", "1d", 0.5, 0.5, 0.5], ["Ga", "2h", 0.5, 0.5, 0.0955], ["Ga", "2h", 0.5, 0.5, 0.2998]], "relaxed_in": "r²SCAN", "starting_structure": "a calculated one from the Alexandria database"}, "ground_state": {"method": "r²SCAN", "program": "dft", "energy_above_hull_meV_per_atom": 96, "magnetic_order": "none"}, "notes_on_the_results": {"notes": ["Of the sites that DFT relaxed, the cheapest is Sc2.", "Relaxing moves the nearest atoms: 8 Ga by 0.36 Å inwards on average; 6 Sc by 0.10 Å outwards on average. The distances that shorten by 0.4 Å or more, to under 3.6 Å, are 4 Ga–Ga from 3.34 to 2.86 Å.", "A learned potential (PET-OMat) gave DFT its first guesses, and found no other low minimum by pushing the atoms around this vacancy. From the undistorted crystal, DFT reached the same energy. Also relaxed: Sc1, 0.27 eV higher (its largest move is Ga's 0.41 Å and its shortest new contact is Ga–Ga at 2.88 Å). That comparison is only on the relaxation's coarser k-points."]}, "run_times": {"this_property": ["The learned potential PET-OMat, relaxations of a supercell with a vacancy (79 atoms, 2 defect positions): 50 s on 16 vCPUs (AMD EPYC).", "r²SCAN relaxation in a fixed cell, 7 runs (18 k-points): from 42 s (80 atoms, 4 steps) to 2.3 min (79 atoms, 7 steps) on 16 vCPUs, summing to 10 min.", "r²SCAN single point, 12 runs (79 atoms): from 37 s (18 k-points) to 7.4 min (100 k-points, spin-polarised) on 16 vCPUs, summing to 39 min.", "r²SCAN single point, 2 runs (10 atoms): 6 s (144 k-points) and 14 s (800 k-points) on 4 vCPUs (AMD EPYC).", "Together these used 13 vCPU-hours.", "Its runs, timed or not, include those on the perfect crystal, but not any shared ones behind its element's energy."]}}